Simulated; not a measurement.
{"formula": "CrTe", "space_group": "P6_3/mmc", "property": "band gap", "method": {"name": "HSE06, without phonons or spin–orbit coupling", "program": "dft", "known_error": "In our tests HSE06 and r²SCAN disagreed on which magnets are half-metals, as on Co₂MnSi and Co₂FeSi, and we have no test of one spin's gap against measurement."}, "notes": ["HSE06 exaggerates a metal's splitting of the spins, and can make a half-metal of one that really has no such gap, or no moments.", "The calculation keeps the crystal's symmetry, so it could miss a gap that needs orbitals or charges to order, or atoms to pair.", "The remaining notes are on the crystal's structure and ground state.", "r²SCAN can give a metal moments that are too large, or that the real one lacks, and can choose the wrong order.", "r²SCAN's large moments on Cr made several metals' volumes over 5% too large in our tests.", "r²SCAN puts the magnetic metals Cr, Fe and Co too low in energy beside many of their compounds, so this crystal's energy above the hull may be too high."], "values": {"band_gap_eV": 0.0, "gap_of_one_spin_eV": 1.62}, "measured": ["Measured: band gap 0 eV (B8_1 (NiAs type), metallic, no gap)."], "structure": {"cell": {"a": 4.127, "c": 6.44}, "sites": [["Cr", "2a", 0, 0, 0], ["Te", "2c", "1/3", "2/3", 0.25]], "relaxed_in": "r²SCAN", "starting_structure": "a calculated one from the Materials Project"}, "ground_state": {"method": "r²SCAN", "program": "dft", "energy_above_hull_meV_per_atom": 29, "band_gap_eV": 0.0, "band_gap_with_spin_orbit_eV": 0.0, "magnetic_order": "ferromagnetic"}, "notes_on_the_results": {"notes": ["It is a half-metal in HSE06: the minority spin has a gap of 1.62 eV, with the Fermi level about 0.8 eV above the gap's lower edge.", "In r²SCAN it is a half-metal too.", "The remaining notes are on the crystal's structure and ground state.", "The crystal's relaxation began in space group Pnma with 8 atoms in the primitive cell, and ended within 0.03 Å of the higher symmetry of space group P6_3/mmc."]}, "run_times": {"this_property": ["HSE06 single point with band energies, 2 runs (4 atoms, 245 k-points, bands at 12 k-points, spin-polarised): 3.0 to 3.3 min each on 16 vCPUs (AMD EPYC).", "PBEsol+U single point, 6 runs (4 atoms, 32 k-points, spin-polarised): 5 to 7 s each on 4 vCPUs (AMD EPYC), summing to 37 s.", "PBEsol+U search for the lowest filling of the orbitals (4 atoms, 32 k-points, spin-polarised, light settings): 3 s on 4 vCPUs (AMD EPYC).", "Together these used 1.7 vCPU-hours."]}}